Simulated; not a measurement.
{"formula": "Sr3Mg4Ge4", "space_group": "Immm", "property": "optical response and colour of a metal", "method": {"name": "r²SCAN", "program": "dft", "known_error": "In our tests on 21 metals, its reflectance near 633 nm missed the measured one by 4 percentage points in the median, but by 19 to 28 in copper, TiN and AuAl₂, and in an earlier test by 38 in VN."}, "notes": ["The spectrum is that of independent particles, without local fields or spin–orbit coupling. The free electrons' damping isn't calculated, but taken as 0.1 eV. The transitions between bands are smeared by 0.1 eV, and their lifetimes, which would smooth peaks and dips, are left out.", "A reflectance is a flat surface's at normal incidence, and the colour is that of its mirror reflection in daylight. They and ε are means over polarisations. The film is free-standing and has that mean ε, and the sunlight is AM1.5G. The sphere is far smaller than the wavelength, and a value for a range is a mean over photon energy."], "caution": "Some of these results are doubtful; see the notes after them.", "structure": {"cell": {"a": 4.672, "b": 7.419, "c": 15.388}, "sites": [["Sr", "2a", 0, 0, 0], ["Sr", "4j", 0.5, 0, 0.3834], ["Mg", "8l", 0, 0.299, 0.3284], ["Ge", "4h", 0, 0.1792, 0.5], ["Ge", "4i", 0, 0, 0.2174]], "relaxed_in": "r²SCAN", "starting_structure": "a calculated one from the Alexandria database"}, "values": {"unscreened_plasma_energy_of_free_electrons_eV": null, "polarisation_of_plasmon_and_onset": "none, as they are those of the mean ε", "lowest_plasmon_eV": null, "interband_onset_eV": 0.34, "reflectance_percent": {"450 nm": 61, "550 nm": 51, "633 nm": 49, "650 nm": 49}, "permittivity_at_633_nm": {"ε1": 23, "ε2": 18}, "interband_ε2": {"0.5 eV": 1.5, "0.75 eV": 1.7, "1 eV": 2.0, "1.25 eV": 3.8, "1.5 eV": 8.2, "2 eV": 18, "3 eV": 22, "5 eV": 5.1}, "colour_CIELAB": {"L*": 77, "a*": 1, "b*": -8, "C*": 8}, "sunlight_absorbed_by_an_opaque_piece_percent": 52, "daylight_through_a_10_nm_film_percent": 17, "width_of_hyperbolic_range_eV": 0.0, "absorption_of_a_small_sphere_in_water_um2_per_um3": {"400 to 700 nm": 7.3, "700 to 1350 nm": 1.2}, "mean_interband_ε2_from_800_to_2500_nm": 3.3}, "ground_state": {"method": "r²SCAN", "program": "dft", "energy_above_hull_meV_per_atom": 14, "magnetic_order": "none"}, "notes_on_the_results": {"notes": ["In this method it is a semimetal, whose few free carriers depend on how the Fermi level is smeared. Their plasma energy comes out about 1.1 eV (1.5 along a, 1.0 along b and 0.5 along c), which is too rough to count as a value, and the plasmon gets none either.", "Up to 8 eV, the mean ε₂ of the transitions between bands has a local peak of 36 at 2.6 eV. It first reaches 1 at 0.34 eV.", "At 633 nm, depending on the polarisation, it reflects 48% along a, 51% along b and 48% along c, a contrast of 3 points.", "The absorption of a small sphere of it in water has no strong, clear peak between 0.5 and 5 eV, but rises to 108 μm² per μm³ by 5 eV. The sphere's plasmon needs ε₁ near −3.5 and a small ε₂.", "From 2.94 eV to 3.38 eV, ε₁ is negative for one polarisation and positive for another, and that is the widest of several such stretches. But to count as hyperbolic it has to be larger in size than ε₂ in both, and no such range is 0.05 eV wide. Within that stretch it comes nearest at 3.28 eV, where ε is −6.4 + 16i along a, −13 + 16i along b and 0.32 + 16i along c."]}, "run_times": {"this_property": ["r²SCAN single point with independent-particle optics (11 atoms, 243 k-points, 90 empty bands): 32 min on 4 vCPUs (AMD EPYC)."]}}